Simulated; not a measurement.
{"formula": "ZnIn2F4", "space_group": "P2_1/m", "property": "orbital make-up of the electronic states", "method": {"name": "r²SCAN+rVV10, with Löwdin's projections of the states", "program": "our DFT code", "known_error": "In our tests on 61 crystals, our DFT code and VASP agreed within 0.05 eV on a centre and 1 point on a share nine times in ten, but another choice of orbitals often changes a share by 10 to 60% of itself, and typically moves a centre by 0.1 eV, or by 0.3 for an early metal's d and 0.7 for a metal's p."}, "notes": ["Our DFT code projects the states on free atoms' orbitals, made orthogonal by Löwdin's method, and our own script averages over energy, so counts and shares are approximate.", "A shell's centre is the mean energy of the middle 80% of its filled states, over all its element's atoms, and its marks are the means around their 10% and 90% points. Its count includes its share of the bonds, so a formally empty shell has one too.", "What a shell has below the lowest energy that is counted, as in the 2s bands of N, O and F, is left out, so its count can be short.", "In our tests against measurement (in arXiv:1505.05245 and arXiv:2007.11150), r²SCAN put the d states of Zn and Cd 1.6 to 3.2 eV too high.", "Energies are from the valence-band top, and states are counted down to −12 eV, or −17 for Zn 3d and In 5s. A shell may have gaps between its marks, so its centre is a mean and needn't be a level. Weight in a distant band can pull a mark far out, and the centre too.", "The shares of the highest filled and the lowest empty state are means over any states that are degenerate with them. Those within 0.3 eV can differ, since a flatter band nearby can outweigh that state.", "The rest of the states lies in shells that aren't named, such as most elements' outer s, or in no orbital, as between the atoms. Most metals' empty p shells aren't projected on, so their neighbours' counts and shares take in part of that weight.", "These states are calculated without spin–orbit coupling, which would split In 5p."], "caution": "The crystal's structure or ground state is in some doubt; see the notes after the results.", "values": {"filled_shells": {"Zn 3d": {"electrons_per_atom": 9.9, "centre_eV": -7.01, "lower_mark_eV": -8.2, "upper_mark_eV": -4.8}, "In 5s": {"electrons_per_atom": 1.6, "centre_eV": -3.38, "lower_mark_eV": -7.8, "upper_mark_eV": -1.1}, "In 5p": {"electrons_per_atom": 0.8, "centre_eV": -4.85, "lower_mark_eV": -7.9, "upper_mark_eV": -1.6}, "F 2p": {"electrons_per_atom": 5.6, "centre_eV": -6.21, "lower_mark_eV": -8.1, "upper_mark_eV": -4.5}}, "shares_within_0.3_eV_of_the_valence_band_top_percent": {"In 5s": 76, "F 2p": 13, "In 5p": 8, "the rest": 2}, "shares_within_0.3_eV_of_the_conduction_band_bottom_percent": {"In 5p": 74, "F 2p": 9, "In 5s": 3, "the rest": 14}, "shares_of_the_highest_filled_state_percent": {"In 5s": 81, "F 2p": 14, "In 5p": 3, "the rest": 2}, "shares_of_the_lowest_empty_state_percent": {"In 5p": 75, "F 2p": 8, "the rest": 16}}, "structure": {"cell": {"a": 4.983, "b": 5.566, "c": 8.356, "beta": 96.6}, "sites": [["Zn", "2e", 0.0731, 0.25, 0.1862], ["In", "2e", 0.3888, 0.25, 0.8413], ["In", "2e", 0.6832, 0.25, 0.4948], ["F", "2e", 0.4591, 0.25, 0.22], ["F", "2e", 0.969, 0.25, 0.9643], ["F", "4f", 0.0543, 0.5117, 0.6674]], "relaxed_in": "r²SCAN+rVV10", "starting_structure": "a calculated one from the Alexandria database"}, "ground_state": {"method": "r²SCAN+rVV10", "program": "our DFT code", "energy_above_hull_meV_per_atom": 119, "magnetic_order": "none"}, "notes_on_the_results": {"notes": ["The remaining notes are on the crystal's structure and ground state.", "The crystal's strongest bonds, judged by their lengths, formed layers before its relaxation, and now form a three-dimensional network.", "At its size, the gap in r²SCAN+rVV10 is typically 20 to 40% too narrow, by our tests, and can be under half the real one."]}, "run_times": {"this_property": ["Our DFT code, r²SCAN+rVV10 single point with density of states (14 atoms, 75 k-points, 770-point k-mesh for the density of states): 24 s on 16 vCPUs (AMD EPYC)."]}}